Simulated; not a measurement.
{"series": "Responses to fields and strains: Al0.75Sc0.25N with 4 X on cation sites, in a cell of 48 formula units, as a film at +1% strain", "what_changes": "the element X", "about": "These values are gathered from the members' own records, and the series may have further members that aren't given here. A pair of members is compared in the methods that have both. The methods disagree on it if two put it in opposite orders, each by more than any stated margin, and it's otherwise too close to tell if one is within that margin. Signs are counted likewise. A percentage is null where the mean size is within the margin. Agreement between methods doesn't show that they're right.", "quantities": [{"quantity": "the wurtzite phase's static permittivity along c", "methods_and_checks": ["DFT, for one domain at 0 K, from structures that the learned potential PET-MAD proposed. Each functional has its own relaxations. Against measurements, the static permittivity of stress-free cells in r²SCAN+rVV10 had errors of −35 to +15% (9 values) in AlN and its alloys."], "members": [{"member": "B", "r²SCAN+rVV10": 12.71, "r²SCAN": 12.71, "PBEsol": 13.7, "LDA": 13.5}, {"member": "Y", "r²SCAN+rVV10": 14.0, "r²SCAN": 14.03, "PBEsol": 15.1, "LDA": 14.85}, {"member": "La", "r²SCAN+rVV10": 15.27, "r²SCAN": 15.33, "PBEsol": 16.47, "LDA": 16.22}, {"member": "Ga", "r²SCAN+rVV10": 12.6, "r²SCAN": 12.6, "PBEsol": 13.49, "LDA": 13.26}], "agreement": {"margin": 0.05, "all methods": {"on_each_member's_sign": {"agree": 4, "disagree": 0}, "on_each_pair's_order": {"agree": 6, "disagree": 0}}, "r²SCAN against r²SCAN+rVV10": {"on_each_member's_sign": {"agree": 4, "disagree": 0}, "on_each_pair's_order": {"agree": 6, "disagree": 0}, "mean_difference": 0.0225, "mean_absolute_difference_as_percent_of_the_mean_size": 0.2, "mean_absolute_difference_in_changes_between_members_as_percent_of_their_mean_size": 2.3}, "PBEsol against r²SCAN+rVV10": {"on_each_member's_sign": {"agree": 4, "disagree": 0}, "on_each_pair's_order": {"agree": 6, "disagree": 0}, "mean_difference": 1.04, "mean_absolute_difference_as_percent_of_the_mean_size": 7.7, "mean_absolute_difference_in_changes_between_members_as_percent_of_their_mean_size": 11.2}, "LDA against r²SCAN+rVV10": {"on_each_member's_sign": {"agree": 4, "disagree": 0}, "on_each_pair's_order": {"agree": 6, "disagree": 0}, "mean_difference": 0.812, "mean_absolute_difference_as_percent_of_the_mean_size": 6.0, "mean_absolute_difference_in_changes_between_members_as_percent_of_their_mean_size": 10.0}}}, {"quantity": "the wurtzite phase's e33, in C/m²", "methods_and_checks": ["DFT, for one domain at 0 K, from structures that the learned potential PET-MAD proposed. Each functional has its own relaxations. Against measurements, the constants e of stress-free cells in r²SCAN+rVV10 had errors of −13 to +24% (14 values) in AlN and its alloys."], "members": [{"member": "B", "r²SCAN+rVV10": 2.55, "r²SCAN": 2.44, "PBEsol": 2.71, "LDA": 2.87}, {"member": "Y", "r²SCAN+rVV10": 2.64, "r²SCAN": 2.57, "PBEsol": 2.84, "LDA": 2.96}, {"member": "La", "r²SCAN+rVV10": 2.48, "r²SCAN": 2.42, "PBEsol": 2.69, "LDA": 2.8}, {"member": "Ga", "r²SCAN+rVV10": 2.42, "r²SCAN": 2.34, "PBEsol": 2.55, "LDA": 2.69}], "agreement": {"margin": 0.015, "all methods": {"on_each_member's_sign": {"agree": 4, "disagree": 0}, "on_each_pair's_order": {"agree": 6, "disagree": 0}}, "r²SCAN against r²SCAN+rVV10": {"on_each_member's_sign": {"agree": 4, "disagree": 0}, "on_each_pair's_order": {"agree": 6, "disagree": 0}, "mean_difference": -0.08, "mean_absolute_difference_as_percent_of_the_mean_size": 3.2, "mean_absolute_difference_in_changes_between_members_as_percent_of_their_mean_size": 21.9}, "PBEsol against r²SCAN+rVV10": {"on_each_member's_sign": {"agree": 4, "disagree": 0}, "on_each_pair's_order": {"agree": 6, "disagree": 0}, "mean_difference": 0.175, "mean_absolute_difference_as_percent_of_the_mean_size": 6.9, "mean_absolute_difference_in_changes_between_members_as_percent_of_their_mean_size": 38.4}, "LDA against r²SCAN+rVV10": {"on_each_member's_sign": {"agree": 4, "disagree": 0}, "on_each_pair's_order": {"agree": 6, "disagree": 0}, "mean_difference": 0.307, "mean_absolute_difference_as_percent_of_the_mean_size": 12.2, "mean_absolute_difference_in_changes_between_members_as_percent_of_their_mean_size": 20.5}}}, {"quantity": "the wurtzite phase's d33 with its plane clamped, in pm/V", "methods_and_checks": ["DFT, for one domain at 0 K, from structures that the learned potential PET-MAD proposed. Each functional has its own relaxations. Against measurements, the constants d of stress-free cells in r²SCAN+rVV10 had errors of −22 to +28% (9 values) in AlN and its alloys."], "members": [{"member": "B", "r²SCAN+rVV10": 11.54, "r²SCAN": 10.9, "PBEsol": 13.88, "LDA": 14.5}, {"member": "Y", "r²SCAN+rVV10": 12.81, "r²SCAN": 12.4, "PBEsol": 15.6, "LDA": 15.68}, {"member": "La", "r²SCAN+rVV10": 11.36, "r²SCAN": 11.09, "PBEsol": 13.82, "LDA": 13.78}, {"member": "Ga", "r²SCAN+rVV10": 10.5, "r²SCAN": 10.06, "PBEsol": 12.31, "LDA": 12.6}], "agreement": {"margin": 0.05, "all methods": {"on_each_member's_sign": {"agree": 4, "disagree": 0}, "on_each_pair's_order": {"agree": 5, "disagree": 1}}, "r²SCAN against r²SCAN+rVV10": {"on_each_member's_sign": {"agree": 4, "disagree": 0}, "on_each_pair's_order": {"agree": 5, "disagree": 1}, "mean_difference": -0.44, "mean_absolute_difference_as_percent_of_the_mean_size": 3.8, "mean_absolute_difference_in_changes_between_members_as_percent_of_their_mean_size": 16.0}, "PBEsol against r²SCAN+rVV10": {"on_each_member's_sign": {"agree": 4, "disagree": 0}, "on_each_pair's_order": {"agree": 6, "disagree": 0}, "mean_difference": 2.35, "mean_absolute_difference_as_percent_of_the_mean_size": 20.3, "mean_absolute_difference_in_changes_between_members_as_percent_of_their_mean_size": 43.0}, "LDA against r²SCAN+rVV10": {"on_each_member's_sign": {"agree": 4, "disagree": 0}, "on_each_pair's_order": {"agree": 6, "disagree": 0}, "mean_difference": 2.59, "mean_absolute_difference_as_percent_of_the_mean_size": 22.4, "mean_absolute_difference_in_changes_between_members_as_percent_of_their_mean_size": 42.6}}}, {"quantity": "the wurtzite phase's thickness coupling kt², in %", "methods_and_checks": ["DFT, for one domain at 0 K, from structures that the learned potential PET-MAD proposed. Each functional has its own relaxations. Against measurements, the coupling of stress-free cells in r²SCAN+rVV10 had errors of −4 to +94% (7 values) in AlN and its alloys."], "members": [{"member": "B", "r²SCAN+rVV10": 20.7, "r²SCAN": 19.1, "PBEsol": 23.7, "LDA": 25.9}, {"member": "Y", "r²SCAN+rVV10": 21.4, "r²SCAN": 20.4, "PBEsol": 24.9, "LDA": 26.1}, {"member": "La", "r²SCAN+rVV10": 17.3, "r²SCAN": 16.5, "PBEsol": 20.3, "LDA": 21.2}, {"member": "Ga", "r²SCAN+rVV10": 18.6, "r²SCAN": 17.4, "PBEsol": 20.8, "LDA": 22.4}], "agreement": {"margin": 0.15, "all methods": {"on_each_member's_sign": {"agree": 4, "disagree": 0}, "on_each_pair's_order": {"agree": 6, "disagree": 0}}, "r²SCAN against r²SCAN+rVV10": {"on_each_member's_sign": {"agree": 4, "disagree": 0}, "on_each_pair's_order": {"agree": 6, "disagree": 0}, "mean_difference": -1.15, "mean_absolute_difference_as_percent_of_the_mean_size": 5.9, "mean_absolute_difference_in_changes_between_members_as_percent_of_their_mean_size": 18.1}, "PBEsol against r²SCAN+rVV10": {"on_each_member's_sign": {"agree": 4, "disagree": 0}, "on_each_pair's_order": {"agree": 6, "disagree": 0}, "mean_difference": 2.92, "mean_absolute_difference_as_percent_of_the_mean_size": 15.0, "mean_absolute_difference_in_changes_between_members_as_percent_of_their_mean_size": 27.1}, "LDA against r²SCAN+rVV10": {"on_each_member's_sign": {"agree": 4, "disagree": 0}, "on_each_pair's_order": {"agree": 6, "disagree": 0}, "mean_difference": 4.4, "mean_absolute_difference_as_percent_of_the_mean_size": 22.6, "mean_absolute_difference_in_changes_between_members_as_percent_of_their_mean_size": 34.7}}}, {"quantity": "the wurtzite phase's C33, in GPa", "methods_and_checks": ["DFT, for one domain at 0 K, from structures that the learned potential PET-MAD proposed. Each functional has its own relaxations. Against measurements, the stiffness of stress-free cells in r²SCAN+rVV10 had errors of −16 to +14% (19 values) in AlN and its alloys."], "members": [{"member": "B", "r²SCAN+rVV10": 221.0, "r²SCAN": 224.0, "PBEsol": 195.0, "LDA": 198.0}, {"member": "Y", "r²SCAN+rVV10": 206.0, "r²SCAN": 207.0, "PBEsol": 182.0, "LDA": 189.0}, {"member": "La", "r²SCAN+rVV10": 218.0, "r²SCAN": 218.0, "PBEsol": 195.0, "LDA": 203.0}, {"member": "Ga", "r²SCAN+rVV10": 231.0, "r²SCAN": 233.0, "PBEsol": 207.0, "LDA": 213.0}], "agreement": {"margin": 1.5, "all methods": {"on_each_member's_sign": {"agree": 4, "disagree": 0}, "on_each_pair's_order": {"agree": 5, "disagree": 1}}, "r²SCAN against r²SCAN+rVV10": {"on_each_member's_sign": {"agree": 4, "disagree": 0}, "on_each_pair's_order": {"agree": 6, "disagree": 0}, "mean_difference": 1.5, "mean_absolute_difference_as_percent_of_the_mean_size": 0.7, "mean_absolute_difference_in_changes_between_members_as_percent_of_their_mean_size": 12.8}, "PBEsol against r²SCAN+rVV10": {"on_each_member's_sign": {"agree": 4, "disagree": 0}, "on_each_pair's_order": {"agree": 5, "disagree": 0, "too_close_to_tell": 1}, "mean_difference": -24.2, "mean_absolute_difference_as_percent_of_the_mean_size": 11.1, "mean_absolute_difference_in_changes_between_members_as_percent_of_their_mean_size": 11.5}, "LDA against r²SCAN+rVV10": {"on_each_member's_sign": {"agree": 4, "disagree": 0}, "on_each_pair's_order": {"agree": 5, "disagree": 1}, "mean_difference": -18.2, "mean_absolute_difference_as_percent_of_the_mean_size": 8.3, "mean_absolute_difference_in_changes_between_members_as_percent_of_their_mean_size": 32.1}}}]}